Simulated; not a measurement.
{"formula": "Cs2NaGdF6", "space_group": "Fm-3m", "property": "magnetic ordering temperature, exchange couplings and magnons", "method": {"name": "r²SCAN fit to collinear orders' energies, with a classical Monte Carlo", "program": "The DFT code and UppASD 6.0.2", "known_error": "Our tests had too few crystals with such spins to give its error."}, "notes": ["These values belong to the calculated collinear order, which may well not be the real one, and another order would have others.", "The couplings are from the energies of collinear orders, with the relaxed crystal held. 10 runs were made, in cells of up to 40 atoms. The k-meshes have 12 to 36 points.", "The remaining notes are on the crystal's structure and ground state.", "The gap of a halide in r²SCAN is typically 25 to 35% too narrow, by our tests.", "r²SCAN can choose the wrong magnetic order, or give one to a crystal that really has none."], "caution": "Some of these results are doubtful; see the notes after them.", "values": {"curie_temperature_K": null}, "structure": {"cell": {"a": 9.088}, "sites": [["Cs", "8c", 0.25, 0.25, 0.25], ["Na", "4a", 0, 0, 0], ["Gd", "4b", 0.5, 0.5, 0.5], ["F", "24e", 0.2559, 0, 0]], "relaxed_in": "r²SCAN", "starting_structure": "a calculated one from the Open Quantum Materials Database"}, "ground_state": {"method": "r²SCAN", "program": "dft", "energy_above_hull_meV_per_atom": 0, "magnetic_order": "ferromagnetic", "kind_of_order_is_decided_in_this_method": false}, "notes_on_the_results": {"notes": ["The fit is too poor for any of the figures below to be given as a value. Such a misfit comes from couplings of more than two spins, from orbitals that are filled differently in different orders, or from longer couplings than could be fitted.", "They are fitted to E = −Σ J e·e over pairs of unit vectors, so a positive J favours parallel spins. There are 2 couplings, out to 9.1 Å, which take in those of longer bonds. Of the couplings, 1 is too small to tell from none, and taken as none. The fit misses the energies by 0.00 meV per spin, where those energies span 0.00 meV per spin. The spins are Gd 7.0 μB, by the orders' net moments.", "No coupling reaches 0.01 meV, so its spins are as good as free, and there are no values.", "The remaining notes are on the crystal's structure and ground state.", "The magnetic order is undecided, since the lowest states are too close to rank with confidence."]}, "run_times": {"this_property": ["r²SCAN single point, 6 runs (spin-polarised): from 22 s (20 atoms, 36 k-points) to 58 s (40 atoms, 16 k-points) on 4 vCPUs (Intel Xeon), summing to 3.3 min.", "r²SCAN single point, 4 runs (40 atoms, 12 k-points, spin-polarised): 14 to 26 s each on 16 vCPUs (Intel Xeon), summing to 74 s.", "Together these used 33 vCPU-minutes."]}}